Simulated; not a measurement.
{"formula": "Al7C3N3", "space_group": "P6_3mc", "property": "band gap", "method": {"name": "HSE06, without phonons or spin–orbit coupling", "program": "dft", "known_error": "In our tests HSE06 closed several narrow gaps, of up to 0.3 eV, and an optical one of 0.75 eV. A zero can also be false where the real crystal has a lower symmetry."}, "notes": ["The calculation keeps the crystal's symmetry, so it could miss a gap that needs orbitals or charges to order, or atoms to pair."], "structure": {"cell": {"a": 3.232, "c": 31.858}, "sites": [["Al", "2a", 0, 0, 0], ["Al", "2a", 0, 0, 0.1302], ["Al", "2a", 0, 0, 0.2807], ["Al", "2b", "1/3", "2/3", 0.0726], ["Al", "2b", "1/3", "2/3", 0.2019], ["Al", "2b", "1/3", "2/3", 0.3589], ["Al", "2b", "1/3", "2/3", 0.9206], ["C", "2a", 0, 0, 0.0601], ["C", "2a", 0, 0, 0.3888], ["C", "2b", "1/3", "2/3", 0.1409], ["N", "2a", 0, 0, 0.2231], ["N", "2b", "1/3", "2/3", 0.3012], ["N", "2b", "1/3", "2/3", 0.9773]], "relaxed_in": "r²SCAN", "starting_structure": "a measured one from the Crystallography Open Database"}, "values": {"band_gap_eV": 0.0}, "ground_state": {"method": "r²SCAN", "program": "dft", "energy_above_hull_meV_per_atom": 110, "band_gap_eV": 0.0, "magnetic_order": "none"}, "run_times": {"this_property": ["HSE06 single point with band energies (26 atoms, 81 k-points, bands at 1 k-point): 69 s on 16 vCPUs (AMD EPYC)."]}}